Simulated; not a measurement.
{"formula": "YCoB2", "space_group": "Pnma", "property": "a calculation that gave no result", "of": {"calculation": "a fit to the energies of spin orders", "settings": {"transition": "Néel"}}, "method": {"name": "a fit to the energies of spin orders, for the crystal as relaxed in r²SCAN", "program": "The DFT code for the ground state"}, "notes": ["The remaining notes are on the crystal's structure and ground state.", "r²SCAN puts the magnetic metals Cr, Fe and Co too low in energy beside many of their compounds, so one that has been made can seem unstable, most of all where that element is among its competing phases.", "r²SCAN can choose the wrong magnetic order, or give one to a crystal that really has none."], "caution": "The crystal's structure or ground state is in some doubt; see the notes after the results.", "structure": {"cell": {"a": 5.766, "b": 5.222, "c": 6.096}, "sites": [["Y", "4c", 0.0053, 0.25, 0.1571], ["Co", "4c", 0.1824, 0.25, 0.6805], ["B", "8d", 0.1251, 0.5884, 0.4576]], "relaxed_in": "r²SCAN", "starting_structure": "a calculated one from the Alexandria database"}, "ground_state": {"method": "r²SCAN", "program": "dft", "energy_above_hull_meV_per_atom": 77, "magnetic_order": "antiferromagnetic"}, "notes_on_the_results": {"notes": ["The calculation in r²SCAN gave no ordering temperature. The couplings were to be fitted to the energies of collinear orders. 15 runs were made, in cells of up to 32 atoms, of which 14 are left out, for moments that changed their sizes or directions. The k-meshes have 120 points. That leaves too few to fix the couplings, so there are no values. Spins that turn over or change size with their order don't follow a Heisenberg model.", "The remaining notes are on the crystal's structure and ground state.", "Calculated moments can open a gap as narrow as this crystal's in one that is really a metal, as r²SCAN's do in TaSe₂, though a real gap may also be wider."]}, "run_times": {"this_calculation": ["r²SCAN single point, 5 runs (16 atoms, 120 k-points, spin-polarised): 22 to 33 s each on 4 vCPUs (AMD EPYC), summing to 2.4 min.", "r²SCAN single point, 24 runs (spin-polarised): from 12 s (16 atoms, 120 k-points) to 48 s (32 atoms, 60 k-points) on 16 vCPUs (AMD EPYC), summing to 9.0 min.", "Together these used 2.6 vCPU-hours."]}}